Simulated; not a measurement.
{"formula": "C16H22Cl2N2O6PdS2", "space_group": "P-1", "property": "effective masses", "method": {"name": "r²SCAN+rVV10 without spin–orbit coupling or phonons, as the bare bands' conductivity masses, averaged over each edge's carriers at 300 K", "program": "The DFT code and BoltzTraP2 26.3.1"}, "notes": ["A carrier's mass is the harmonic mean over directions.", "The distance to the next band is the least at one k-point, among the states within 0.1 eV of the edge.", "A density-of-states mass gives the effective density of states at 300 K, and can lie under the conductivity mass where a band isn't parabolic.", "Values are capped at 50 mₑ. A heavier mass is only rough, and the interpolation's noise can make it far too light.", "Coordinates of k are in the reciprocal axes of the conventional cell.", "The remaining notes are on the crystal's structure and ground state.", "In a crystal of molecules, the gap in r²SCAN+rVV10 was typically 35 to 45% narrower than by G₀W₀ in our tests."], "caution": "Some of these results are doubtful; see the notes after them.", "values": {"electron_mass_mₑ": 27, "electron_masses_by_direction_mₑ": {"at 10° from b": 18, "at 7° from a": 24, "at 2° from the normal to the ab plane": "over 50"}, "electron_density_of_states_mass_mₑ": 12, "effective_density_of_conduction_states_at_300_K_per_cm3": 1.1e+21, "conduction_bottom_at": "zone-boundary point k = (0, 0, 0.5)", "distance_to_the_next_conduction_band_eV": 0.0, "hole_mass_mₑ": 26, "hole_masses_by_direction_mₑ": {"at 9° from b": 12, "at 10° from the normal to the bc plane": 35, "normal to the ab plane": "over 50"}, "hole_density_of_states_mass_mₑ": 11, "effective_density_of_valence_states_at_300_K_per_cm3": 9.2e+20, "valence_top_at": "zone-boundary point k = (0.5, 0, 0)", "distance_to_the_next_valence_band_eV": 0.04}, "structure": {"cell": {"a": 4.607, "b": 9.832, "c": 12.41, "alpha": 105.46, "beta": 94.81, "gamma": 92.29}, "sites": [["N", "2i", 0.1899, 0.9955, 0.8582], ["H", "2i", 0.1003, 0.1647, 0.2401], ["H", "2i", 0.0932, 0.7462, 0.394], ["H", "2i", 0.2985, 0.6351, 0.7284], ["H", "2i", 0.27, 0.8321, 0.227], ["H", "2i", 0.3548, 0.553, 0.8941], ["H", "2i", 0.3249, 0.531, 0.5866], ["H", "2i", 0.384, 0.3732, 0.8982], ["H", "2i", 0.3061, 0.53, 0.1303], ["H", "2i", 0.3544, 0.4247, 0.3162], ["H", "2i", 0.4769, 0.9896, 0.4128], ["H", "2i", 0.4993, 0.154, 0.9438], ["Pd", "1a", 0, 0, 0], ["C", "2i", 0.0591, 0.8101, 0.5535], ["C", "2i", 0.0813, 0.9082, 0.7595], ["C", "2i", 0.1947, 0.9106, 0.6598], ["C", "2i", 0.4102, 0.5513, 0.6743], ["C", "2i", 0.4565, 0.4545, 0.8596], ["C", "2i", 0.42, 0.0859, 0.8621], ["C", "2i", 0.43, 0.0053, 0.6632], ["C", "2i", 0.4548, 0.9068, 0.2339], ["O", "2i", 0.0101, 0.3692, 0.7079], ["O", "2i", 0.1366, 0.2777, 0.4474], ["O", "2i", 0.1738, 0.8268, 0.4639], ["S", "2i", 0.3428, 0.3912, 0.7128], ["Cl", "2i", 0.0283, 0.2447, 0.0479]], "relaxed_in": "r²SCAN+rVV10", "starting_structure": "a measured one from the Crystallography Open Database"}, "ground_state": {"method": "r²SCAN+rVV10", "program": "dft", "energy_above_hull_meV_per_atom": 232, "magnetic_order": "none"}, "notes_on_the_results": {"notes": ["Electrons, whose edge lies at the zone-boundary point k = (0, 0, 0.5): 18.3 mₑ at 10° from b, 24.4 at 7° from a and 65 at 2° from the normal to the ab plane, with a harmonic mean of 27.0. Their density-of-states mass, with all bands and valleys, is 12.5 mₑ. At the edge's own wavevector, the next band lies 0.11 eV higher. Among the states within 0.1 eV of the edge, that vertical distance falls to zero.", "Holes, whose edge lies at the zone-boundary point k = (0.5, 0, 0): 11.8 mₑ at 9° from b, 34.8 at 10° from the normal to the bc plane and 680 normal to the ab plane, with a harmonic mean of 26.0. Their density-of-states mass, with all bands and valleys, is 11.1 mₑ. At the edge's own wavevector, the next band lies 0.13 eV lower. Among the states within 0.1 eV of the edge, that vertical distance falls to about 0.04 eV.", "HSE06 puts the conduction bottom at zone-boundary point k = (0, 0.5, 0), so the electrons' masses may differ from these.", "The remaining notes are on the crystal's structure and ground state.", "Its volume ends 8% smaller than in the measured structure from which it began. The calculation leaves out thermal and zero-point expansion."], "on_the_method": {"known_error": "We have no test on crystals of molecules or on bands as narrow as its electrons' and holes', whose masses depend strongly on the functional, and whose real carriers often hop as small polarons."}}, "run_times": {"this_property": ["r²SCAN+rVV10 single point with band energies, 5 runs (51 atoms, 20 k-points): from 9 s (bands at 1 k-point) to 98 s (bands at 300 k-points) on 16 vCPUs, summing to 4.3 min.", "BoltzTraP2, band interpolation and Boltzmann transport (51 atoms, 8 bands, 315 irreducible k-points): 3 s on 4 vCPUs (AMD EPYC).", "Together these used 70 vCPU-minutes."]}}